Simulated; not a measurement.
{"material": "La(111) on WB(110) (α-MoB structure)", "family": "metal films on borides", "design": {"metal": "La(111)", "substrate": "WB(110)"}, "interface": "La(111) on WB(110) (α-MoB structure)", "metal_structure": "fcc", "model": "A clean film on a clean face, at 0 K. It is strained to a common cell with at least six of its atoms to a layer, and never to a smaller one or a multiple of that, even where the two lattices match, so it usually meets the face at many different sites. The work of adhesion is the work to part them, or twice the metal's surface energy if that is less. The contact angle follows from it by the Young–Dupré equation.", "method": "r²SCAN+rVV10 with PAW at 450 eV, in the DFT code. The learned potential PET-MAD searched for the face's reconstruction and the film's placing, and DFT relaxed the lowest that it found, with the ceramic's lower half held and the film's outer layers rigid. There is no dipole correction. Each material's crystal and surface energy, and an insulator's band edges, were calculated once beforehand, and aren't among this design's timed runs.", "check_against_measurements": {"summary": "The work of adhesion was compared with published wetting, mostly read at second hand (Samsonov 1973, Passerone 2006 and 2007, and others). Nearly all is of liquid drops, whose works were divided by 0.78, the median ratio of the liquids' measured tensions to the calculated surface energies. On 18 pairs, changes were 1.21 J/m² off, against 1.36 for predicting none. All 18 were calculated to wet fully, though 13 were measured at over 90°, perhaps on oxidised faces. Each value is then twice the metal's surface energy, whatever the substrate. With one disputed pair, Cu on TiB₂, the method is no better than predicting no change. The height is unchecked. Those pairs are all on TiB₂, ZrB₂ and HfB₂, so the other borides are unchecked, as are films of Sb, Bi and compounds.", "properties": {"work of adhesion": {"bar": "missed, with an error in a change of 1.21 J/m² where at most 0.45 was allowed, and 55% of signs right where 80% were needed", "least_change_taken_as_resolved": "1.3 J/m²"}}}, "warnings": ["To fit the cell, the film is strained by over 7% in one direction, far more than a thick film would hold. The work to part is that strained film's, while the metal's surface energy, which sets the contact angle and caps the work of adhesion, is the unstrained one."], "caution": "Some of these results are doubtful; see the notes after them.", "work_of_adhesion_J_per_m2": 1.7, "work_to_part_J_per_m2": 3.12, "work_to_part_before_sides_relax_J_per_m2": 3.55, "work_to_part_by_PET_MAD_J_per_m2": 2.86, "given_back_as_sides_relax_J_per_m2": {"film": 0.23, "ceramic": 0.2}, "contact_angle_degrees": 0, "metal_surface_energy_J_per_m2": 0.85, "ceramic_surface_energy_mean_of_both_faces_J_per_m2": 2.87, "first_layer_above_highest_ceramic_atom_angstrom": 2.26, "first_layer_to_nearest_ceramic_atom": {"La–W": {"least_angstrom": 3.18, "mean_angstrom": 3.35, "film_atoms": 9, "film_atoms_near_the_least": 8, "near_means_within_angstrom": 0.35}, "La–B": {"least_angstrom": 2.62, "mean_angstrom": 2.75, "film_atoms": 9, "film_atoms_near_the_least": 9, "near_means_within_angstrom": 0.35}}, "in_the_top_angstrom_of_a_cell_of_the_bare_face": "4 B and 2 W", "area_angstrom2": 111.8, "film_principal_strains": [0.097, -0.0444], "angle_as_laid_between_film_shortest_in_plane_bond_and_face_shortest_repeat_degrees": 14.3, "k_mesh": [3, 3, 1], "crystals": ["WB is indexed in I41/amd, with a = 3.124 Å, c = 16.869 Å, as DFT relaxed it. It started from the Crystallography Open Database's entry 9008954, which PET-MAD relaxed first."], "structure_relaxed_by_PET_MAD": {"cell_angstrom": [[-6.481, -8.547, 0.0], [9.838, -4.273, 0.0], [0.0, 0.0, 29.838]], "elements": ["W", "W", "W", "W", "W", "W", "B", "B", "B", "B", "B", "B", "W", "W", "W", "W", "W", "W", "B", "B", "B", "B", "B", "B", "W", "W", "W", "W", "W", "W", "B", "B", "B", "B", "B", "B", "W", "W", "W", "W", "W", "W", "B", "B", "B", "B", "B", "B", "W", "W", "W", "W", "W", "W", "B", "B", "B", "B", "B", "B", "W", "W", "W", "W", "W", "W", "B", "B", "B", "B", "B", "B", "W", "W", "W", "W", "W", "W", "B", "B", "B", "B", "B", "B", "W", "W", "W", "W", "W", "W", "B", "B", "B", "B", "B", "B", "La", "La", "La", "La", "La", "La", "La", "La", "La", "La", "La", "La", "La", "La", "La", "La", "La", "La", "La", "La", "La", "La", "La", "La", "La", "La", "La", "La", "La", "La", "La", "La", "La", "La", "La", "La"], "positions_angstrom": [[3.903, -11.533, 5.686], [2.784, -7.26, 5.686], [1.665, -2.986, 5.686], [0.576, -5.558, 5.686], [-0.543, -1.284, 5.686], [1.695, -9.831, 5.686], [0.489, -7.843, 5.5], [-0.63, -3.57, 5.5], [8.089, -3.57, 5.5], [3.99, -9.248, 5.501], [2.871, -4.975, 5.501], [-4.729, -9.248, 5.501], [-3.293, -7.702, 6.635], [5.425, -7.702, 6.635], [4.306, -3.428, 6.635], [-2.068, -5.117, 6.636], [6.651, -5.117, 6.636], [-0.948, -9.39, 6.636], [-1.029, -7.15, 6.113], [-2.148, -2.877, 6.113], [6.571, -2.877, 6.113], [5.512, -9.94, 6.105], [4.392, -5.667, 6.105], [-3.207, -9.94, 6.105], [3.342, -9.415, 7.755], [2.223, -5.141, 7.755], [1.104, -0.868, 7.755], [1.133, -7.679, 7.755], [0.014, -3.406, 7.755], [2.252, -11.952, 7.755], [-0.125, -5.741, 7.761], [8.594, -5.741, 7.761], [0.994, -10.014, 7.761], [-5.237, -7.08, 7.761], [3.482, -7.08, 7.761], [2.363, -2.806, 7.761], [-3.826, -5.568, 8.805], [4.893, -5.568, 8.805], [-2.707, -9.842, 8.805], [-1.536, -7.252, 8.805], [7.183, -7.252, 8.805], [6.064, -2.978, 8.805], [-1.43, -4.941, 8.805], [7.288, -4.941, 8.805], [-0.311, -9.214, 8.805], [-3.932, -7.879, 8.805], [4.787, -7.879, 8.805], [3.668, -3.606, 8.805], [3.93, -11.536, 9.952], [2.812, -7.263, 9.954], [1.692, -2.991, 9.956], [0.535, -5.568, 9.961], [-0.585, -1.295, 9.961], [1.652, -9.842, 9.959], [0.42, -7.88, 9.965], [-0.695, -3.605, 9.97], [8.021, -3.606, 9.967], [4.041, -9.219, 9.974], [2.921, -4.947, 9.976], [-4.678, -9.219, 9.974], [-3.24, -7.684, 10.967], [5.478, -7.685, 10.967], [4.36, -3.413, 10.966], [-2.11, -5.134, 11.008], [6.608, -5.134, 11.015], [-0.994, -9.409, 11.014], [-0.872, -7.076, 11.042], [-1.991, -2.803, 11.043], [0.245, -11.35, 11.045], [5.351, -10.014, 10.986], [4.232, -5.741, 10.988], [3.113, -1.468, 10.989], [3.395, -9.407, 12.124], [2.278, -5.134, 12.133], [1.159, -0.857, 12.124], [1.095, -7.74, 12.109], [-0.026, -3.464, 12.121], [2.214, -12.012, 12.114], [-0.1, -5.751, 12.295], [8.615, -5.75, 12.299], [1.009, -10.028, 12.29], [-5.462, -7.17, 12.698], [3.253, -7.174, 12.706], [2.15, -2.893, 12.674], [-3.84, -5.559, 13.113], [4.879, -5.564, 13.113], [-2.719, -9.833, 13.116], [-1.623, -7.28, 13.156], [7.098, -7.28, 13.159], [5.976, -3.011, 13.165], [-1.464, -4.988, 13.25], [7.254, -4.988, 13.269], [-0.344, -9.26, 13.269], [-3.904, -7.845, 13.106], [4.816, -7.845, 13.107], [3.699, -3.571, 13.103], [5.636, -12.103, 15.663], [3.095, -14.53, 14.894], [8.702, -13.615, 15.996], [1.985, -10.284, 14.86], [1.173, -17.769, 15.949], [6.67, -16.449, 15.648], [-0.014, -13.53, 15.986], [4.174, -18.917, 14.894], [-2.031, -16.469, 15.654], [4.696, -9.944, 18.48], [2.75, -12.816, 18.321], [5.938, -13.664, 18.442], [11.183, -13.492, 18.346], [0.481, -15.658, 18.594], [4.001, -16.606, 18.351], [8.605, -16.188, 18.94], [2.058, -19.47, 18.498], [6.587, -19.113, 18.401], [2.731, -9.94, 21.318], [0.571, -12.789, 21.318], [4.57, -13.264, 21.318], [8.569, -13.739, 21.318], [-1.59, -15.638, 21.318], [2.41, -16.113, 21.318], [6.409, -16.588, 21.318], [0.25, -18.962, 21.318], [4.249, -19.437, 21.318], [6.623, -12.473, 24.338], [4.463, -15.322, 24.338], [8.462, -15.797, 24.338], [2.624, -11.998, 24.338], [2.303, -18.171, 24.338], [6.302, -18.646, 24.338], [0.464, -14.847, 24.338], [4.142, -21.494, 24.338], [-1.696, -17.696, 24.338]]}, "structure_relaxed_by_DFT": {"cell_angstrom": [[-6.481, -8.547, 0.0], [9.838, -4.273, 0.0], [0.0, 0.0, 29.838]], "elements": ["W", "W", "W", "W", "W", "W", "B", "B", "B", "B", "B", "B", "W", "W", "W", "W", "W", "W", "B", "B", "B", "B", "B", "B", "W", "W", "W", "W", "W", "W", "B", "B", "B", "B", "B", "B", "W", "W", "W", "W", "W", "W", "B", "B", "B", "B", "B", "B", "W", "W", "W", "W", "W", "W", "B", "B", "B", "B", "B", "B", "W", "W", "W", "W", "W", "W", "B", "B", "B", "B", "B", "B", "W", "W", "W", "W", "W", "W", "B", "B", "B", "B", "B", "B", "W", "W", "W", "W", "W", "W", "B", "B", "B", "B", "B", "B", "La", "La", "La", "La", "La", "La", "La", "La", "La", "La", "La", "La", "La", "La", "La", "La", "La", "La", "La", "La", "La", "La", "La", "La", "La", "La", "La", "La", "La", "La", "La", "La", "La", "La", "La", "La"], "positions_angstrom": [[3.903, -11.533, 5.686], [2.784, -7.26, 5.686], [1.665, -2.986, 5.686], [0.576, -5.558, 5.686], [-0.543, -1.284, 5.686], [1.695, -9.831, 5.686], [0.489, -7.843, 5.5], [-0.63, -3.57, 5.5], [8.089, -3.57, 5.5], [3.99, -9.248, 5.501], [2.871, -4.975, 5.501], [-4.729, -9.248, 5.501], [-3.293, -7.702, 6.635], [5.425, -7.702, 6.635], [4.306, -3.428, 6.635], [-2.068, -5.117, 6.636], [6.651, -5.117, 6.636], [-0.948, -9.39, 6.636], [-1.029, -7.15, 6.113], [-2.148, -2.877, 6.113], [6.571, -2.877, 6.113], [5.512, -9.94, 6.105], [4.392, -5.667, 6.105], [-3.207, -9.94, 6.105], [3.342, -9.415, 7.755], [2.223, -5.141, 7.755], [1.104, -0.868, 7.755], [1.133, -7.679, 7.755], [0.014, -3.406, 7.755], [2.252, -11.952, 7.755], [-0.125, -5.741, 7.761], [8.594, -5.741, 7.761], [0.994, -10.014, 7.761], [-5.237, -7.08, 7.761], [3.482, -7.08, 7.761], [2.363, -2.806, 7.761], [-3.826, -5.568, 8.805], [4.893, -5.568, 8.805], [-2.707, -9.842, 8.805], [-1.536, -7.252, 8.805], [7.183, -7.252, 8.805], [6.064, -2.978, 8.805], [-1.43, -4.941, 8.805], [7.288, -4.941, 8.805], [-0.311, -9.214, 8.805], [-3.932, -7.879, 8.805], [4.787, -7.879, 8.805], [3.668, -3.606, 8.805], [3.921, -11.535, 9.944], [2.8, -7.263, 9.944], [1.679, -2.989, 9.951], [0.546, -5.575, 9.957], [-0.574, -1.303, 9.956], [1.664, -9.849, 9.955], [0.425, -7.885, 9.958], [-0.69, -3.61, 9.964], [8.023, -3.611, 9.957], [4.025, -9.225, 9.99], [2.904, -4.954, 9.99], [-4.693, -9.223, 9.988], [-3.243, -7.676, 10.966], [5.475, -7.681, 10.959], [4.347, -3.403, 10.96], [-2.118, -5.143, 10.999], [6.596, -5.141, 11.007], [-1.002, -9.414, 11.006], [-0.876, -7.082, 11.034], [-1.999, -2.806, 11.034], [0.235, -11.354, 11.032], [5.372, -10.007, 10.972], [4.252, -5.735, 10.973], [3.129, -1.46, 10.973], [3.402, -9.401, 12.128], [2.286, -5.135, 12.135], [1.162, -0.843, 12.126], [1.09, -7.772, 12.103], [-0.039, -3.492, 12.124], [2.203, -12.035, 12.1], [-0.112, -5.782, 12.288], [8.59, -5.779, 12.273], [0.998, -10.059, 12.283], [-5.514, -7.187, 12.816], [3.195, -7.197, 12.828], [2.127, -2.906, 12.704], [-3.853, -5.583, 13.114], [4.855, -5.594, 13.115], [-2.728, -9.851, 13.116], [-1.639, -7.302, 13.155], [7.073, -7.301, 13.151], [5.952, -3.031, 13.153], [-1.474, -5.006, 13.242], [7.245, -5.002, 13.268], [-0.343, -9.281, 13.263], [-3.922, -7.863, 13.128], [4.797, -7.866, 13.111], [3.692, -3.595, 13.111], [5.694, -12.072, 15.756], [3.132, -14.576, 14.877], [8.837, -13.665, 15.972], [2.052, -10.537, 14.898], [1.304, -17.712, 15.938], [6.481, -16.308, 15.666], [-0.032, -13.592, 15.975], [4.25, -19.084, 14.932], [-2.047, -16.52, 15.703], [4.982, -10.065, 18.851], [2.68, -12.77, 18.318], [6.356, -13.77, 18.795], [11.37, -13.498, 18.481], [0.348, -15.705, 18.83], [3.818, -16.369, 18.564], [8.752, -16.259, 18.868], [2.281, -19.501, 18.815], [6.259, -19.012, 18.48], [2.796, -9.646, 21.628], [0.636, -12.495, 21.628], [4.635, -12.97, 21.628], [8.635, -13.445, 21.628], [-1.524, -15.344, 21.628], [2.475, -15.819, 21.628], [6.474, -16.294, 21.628], [0.315, -18.668, 21.628], [4.314, -19.142, 21.628], [6.688, -12.179, 24.648], [4.528, -15.028, 24.648], [8.528, -15.502, 24.648], [2.689, -11.704, 24.648], [2.368, -17.876, 24.648], [6.367, -18.351, 24.648], [0.529, -14.553, 24.648], [4.207, -21.2, 24.648], [-1.631, -17.402, 24.648]]}, "work_of_adhesion_is_capped": "The calculated work to part is larger than the metal's own work of cohesion, so the work of adhesion is the latter. The work to part is the interface's, and a margin of under about 0.1 J/m² doesn't settle which would break first.", "notes_on_the_results": {"warnings": ["The first layer's atoms have moved sideways against one another by 0.9 Å in rms, so that layer has turned or rearranged under the rest of the film, and the results are for that structure. In PET-MAD this placing takes 2.86 J/m² to part, against a median of 2.86 for all 16."]}, "run_times": ["search of a film's placings with PET-MAD (132 atoms): 104 s on 16 vCPUs (AMD EPYC).", "r²SCAN+rVV10 relaxation of a slab, 5 runs (36 to 132 atoms): 91 to 1,178 s each on 16 vCPUs (AMD EPYC, Intel Xeon)."]}